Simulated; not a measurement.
{"formula": "AgAuCl4", "space_group": "C2/c", "property": "point defect", "of": {"defect": "Mn on Ag's site"}, "method": {"name": "HSE06 supercell at one k-point, with the atoms held where r²SCAN+rVV10 left them after a search in PBEsol, and corrected for its size", "program": "VASP 6.6.1, with our DFT code for the band gap and the permittivities, and pydefect 0.10.1 for the correction", "known_error": "Twelve levels of V to Ni in five semiconductors, none an oxide or halide, lay 0.2 eV too near the valence band on average and up to 0.75."}, "notes": ["Charges from +4 to −2 were calculated, in a supercell of 60 atoms whose images lie 11.8 Å apart. There, at one mean-value k-point, away from Γ, VASP relaxed 41 defect structures with PBEsol, and then, with r²SCAN+rVV10, the best at each charge that the defect held. A relaxation stops, often at its first step in the second functional, once it is predicted to gain under 4 meV more in the first or 8 meV in the second, and that gain is counted. One that runs out of steps may have up to 50 meV left. The size correction (after Kumagai and Oba) uses a static permittivity of 5.8 to 8.4 by axis.", "The remaining notes are on the crystal's structure and ground state.", "r²SCAN+rVV10 puts Cu's and Ag's filled d levels too high, so such a compound's gap is typically 1 to 2 eV too narrow, and can close."], "caution": "Some of these results are doubtful; see the notes after them.", "structure": {"cell": {"a": 12.405, "b": 4.024, "c": 13.041, "beta": 117.84}, "sites": [["Ag", "4e", 0, 0.4836, 0.25], ["Au", "4a", 0, 0, 0], ["Cl", "8f", 0.1206, 0.016, 0.4087], ["Cl", "8f", 0.1404, 0.3197, 0.6502]], "relaxed_in": "r²SCAN+rVV10", "starting_structure": "a measured one from the Crystallography Open Database"}, "values": {"stable_charges": null, "transition_levels": null}, "ground_state": {"method": "r²SCAN+rVV10", "program": "our DFT code", "energy_above_hull_meV_per_atom": 0, "magnetic_order": "none"}, "notes_on_the_results": {"notes": ["VASP then ran HSE06 on four of the defect's structures and on the perfect cell, with the atoms held. Those are the states that were stable in r²SCAN or might become so, with any other spin that lay lowest in PBEsol but that neither of the two could hold, and the hybrid hasn't tested any other charge. The valence-band top is the perfect cell's highest level, moved by r²SCAN's step from its k-point to the true top, and the gap of 1.8 eV is HSE06's by our DFT code. These values leave out spin–orbit coupling, which widens the ground state's gap by 0.03 eV.", "Its levels in HSE06 aren't settled, since not every run finished soundly.", "Counting from the valence-band top, the study from r²SCAN+rVV10's energies, in the same gap, has (+1/0) at 1.56 eV.", "These further numbers aren't settled. HSE06 has only a state at a charge of +1, and so no level."]}, "run_times": {"this_property": ["Our DFT code, r²SCAN single point, 2 runs (12 atoms): 18 s (36 k-points) and 40 s (162 k-points) on 4 vCPUs (AMD EPYC).", "Our DFT code, r²SCAN single point with band energies (12 atoms, 108 k-points, bands at 146 k-points): 13 s on 16 vCPUs (AMD EPYC).", "Our DFT code, r²SCAN single point with band energies (12 atoms, 108 k-points, bands at 5 k-points): 27 s on 4 vCPUs (AMD EPYC).", "Our DFT code, HSE06 single point with band energies (12 atoms, 64 k-points, bands at 1 k-point): 3.6 min on 16 vCPUs (Intel Xeon).", "Our DFT code, r²SCAN single point with band energies (12 atoms, 100 k-points, bands at 4 k-points): 12 s on 4 vCPUs (Intel Xeon).", "Our DFT code, r²SCAN DFPT Γ-point phonons, permittivity and Born charges with their ground state (12 atoms, 162 k-points, further k-points of its own for the field's response): 90 s on 16 vCPUs (Intel Xeon).", "pydefect, finite-size charge corrections, 39 runs: 1 to 5 s each on 4 vCPUs, summing to 99 s.", "Its runs, timed or not, include those on the perfect crystal, and the semilocal search for the defect's structures."]}}